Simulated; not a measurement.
{"formula": "Cu2CdSiTe2Se2", "space_group": "Fmm2", "property": "self-trapping of a carrier as a small polaron", "of": {"carrier": "electron"}, "method": {"name": "r²SCAN+rVV10 supercell at one k-point, searched from several distortions in PBEsol, with the carrier's self-interaction avoided by taking its energy from an orbital of the distorted, neutral cell and its forces from a run with a twentieth of it", "program": "VASP 6.6.1, with our DFT code for the permittivities", "known_error": "In 34 cases in oxides and halides, of which only three were free holes, it agreed with measurement on whether a carrier traps itself."}, "notes": ["A starting distortion around a single atom was calculated for Si, Cd and Cu, and for no other element.", "Only a few of the crystal's bonds and sites were distorted, so a trap elsewhere isn't ruled out.", "The values leave out spin–orbit coupling.", "The remaining notes are on the crystal's structure and ground state.", "r²SCAN+rVV10 puts Cu's and Ag's filled d levels too high, so such a compound's gap is typically 0.6 to 1.1 eV too narrow, and can close."], "structure": {"cell": {"a": 8.347, "b": 8.419, "c": 11.27}, "sites": [["Cu", "8b", 0.25, 0.25, 0], ["Cd", "4a", 0, 0, 0.2271], ["Si", "4a", 0, 0, 0.7296], ["Te", "8c", 0, 0.2308, 0.8715], ["Se", "8d", 0.2215, 0, 0.6047]], "relaxed_in": "r²SCAN+rVV10", "starting_structure": "a calculated one from the Open Quantum Materials Database"}, "values": {"trapping_energy_eV": 0.0}, "ground_state": {"method": "r²SCAN+rVV10", "program": "our DFT code", "energy_above_hull_meV_per_atom": 32, "magnetic_order": "none"}, "notes_on_the_results": {"notes": ["The supercell has 48 atoms, and its images lie 11.0 Å apart. In that cell, at one mean-value k-point, away from Γ, VASP relaxed three starting distortions with PBEsol, in which none bound the electron, and then the likeliest of them with r²SCAN+rVV10. In r²SCAN+rVV10, at that k-point, the undistorted cell's lowest empty orbital is 30% on Se, 24% on Cd, 18% on Te, 16% on Cu and 13% on Si, counting only what lies within spheres about the atoms, which would miss much of it if it is s-like.", "No self-trapped electron was found. From the likeliest starting structure it spread too far to count as localised in both functionals, even when the forces that it exerts on the atoms were artificially increased. So the trapping energy is given as 0. A large polaron, wider than the cell, isn't ruled out."]}, "run_times": {"this_property": ["Our DFT code, r²SCAN single point, 2 runs (8 atoms): 12 s (4×4×4 k-mesh) and 23 s (200 k-points) on 4 vCPUs (AMD EPYC).", "Our DFT code, r²SCAN single point with band energies, 3 runs (8 atoms, 128 k-points): from 17 s (bands at 4 k-points) to 46 s (bands at 110 k-points) on 4 vCPUs (AMD EPYC), summing to 83 s.", "Our DFT code, r²SCAN DFPT Γ-point phonons, permittivity and Born charges with their ground state (8 atoms, 200 k-points, further k-points of its own for the field's response): 97 s on 16 vCPUs (AMD EPYC)."]}}